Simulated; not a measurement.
{"formula": "Zn4NiSe5", "space_group": "P1", "property": "band gap and magnetic moments under pressure", "method": {"name": "r²SCAN, from cells of slightly less and more volume with the shape and atoms relaxed, at 0 K", "program": "dft", "known_error": "In our tests of r²SCAN on nine mostly stiff crystals without moments, the gap's dE/d ln V was on average 1.0 eV from the measured one and its dE/dP 7 meV per GPa, though a soft crystal's error per GPa can be many times that, and those tests say nothing of a magnet's slopes."}, "notes": ["The remaining notes are on the crystal's structure and ground state.", "r²SCAN can choose the wrong magnetic order, or give one to a crystal that really has none."], "caution": "Some of these results are doubtful; see the notes after them.", "structure": {"cell": {"a": 3.981, "b": 6.855, "c": 8.886, "alpha": 74.44, "beta": 78.04, "gamma": 74.89}, "sites": [["Zn", "1a", 0, 0, 0], ["Zn", "1a", 0.2065, 0.4008, 0.1955], ["Zn", "1a", 0.4155, 0.792, 0.4062], ["Zn", "1a", 0.6338, 0.1899, 0.6], ["Ni", "1a", 0.7809, 0.5853, 0.8073], ["Se", "1a", 0.0375, 0.2532, 0.7467], ["Se", "1a", 0.1904, 0.6549, 0.9414], ["Se", "1a", 0.4077, 0.0469, 0.1525], ["Se", "1a", 0.6151, 0.4464, 0.3476], ["Se", "1a", 0.824, 0.8356, 0.5599]], "relaxed_in": "r²SCAN", "starting_structure": "a guess, made by putting other elements into another crystal's structure, and relaxing or resizing it with learned potentials"}, "values": {"gap_slope_with_pressure_meV_per_GPa": -26.2, "gap_slope_with_log_volume_eV": 1.68, "least_direct_gap_slope_with_log_volume_eV": 0.92, "log_moment_slope_with_log_volume": 0.36, "hydrostatic_bulk_modulus_GPa": 64.0}, "ground_state": {"method": "r²SCAN", "program": "dft", "energy_above_hull_meV_per_atom": 44, "band_gap_eV": 0.46, "magnetic_order": "antiferromagnetic"}, "notes_on_the_results": {"notes": ["With 2% less and more volume (steps of 0.02 in ln V), and the shape and atoms relaxed, in the same magnetic order, the pressure changes by +1.33 and −1.23 GPa, which is a bulk modulus of 64.0 GPa. Each 1% of volume changes a by 0.36%, b by 0.34% and c by 0.32%, and the angles too.", "The r²SCAN gap changes by −34 meV when squeezed and by +33 meV when stretched, so dE/d ln V is 1.68 eV and dE/dP is −26.2 meV per GPa.", "The least direct gap changes by −19 meV when squeezed and by +18 meV when stretched, so its dE/d ln V is 0.92 eV and its dE/dP is −14.4 meV per GPa.", "The integral of the spin density's size, which is 0.19 μB per atom, changes by −0.75% when squeezed and by +0.71% when stretched, so d ln m/d ln V is 0.36.", "A slope of under 1 eV in the volume is within the method's error, so even its sign is unsure.", "The remaining notes are on the crystal's structure and ground state.", "The crystal's relaxation began in space group Cm with 10 atoms in the primitive cell, and didn't keep that symmetry.", "Without a U, the gap in r²SCAN of a compound with moments on an open d shell can be several times too narrow."]}, "run_times": {"this_property": ["r²SCAN relaxation in a fixed cell, 11 runs (20 atoms, 96 k-points, spin-polarised): from 1.7 min (3 steps) to 3.1 min (4 steps) on 16 vCPUs, summing to 28 min.", "r²SCAN single point with band energies, 3 runs (20 atoms, 96 k-points, spin-polarised): from 1.9 min (bands at 78 k-points) to 2.0 min (bands at 54 k-points) on 16 vCPUs (AMD EPYC), summing to 5.8 min.", "Together these used 9.1 vCPU-hours."]}}